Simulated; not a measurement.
{"formula": "C16H10Cu3N7S3", "space_group": "P1", "property": "Bader charges", "method": {"name": "r²SCAN+rVV10, with Bader's analysis of the density", "program": "our DFT code", "known_error": "In our tests on over 100 crystals, our DFT code's and VASP's mean charges of an element differed by 0.01 e in the median, and by about 0.3 e at most, in perchlorates, where our DFT code's match a calculation with all the electrons."}, "notes": ["Sites are numbered by element in the order of the structure's list, and are given only where an element's atoms differ by 0.05 e or more.", "A Bader charge is not an oxidation state: in a salt it's usually smaller, and in an alloy it also counts how the atoms share the space.", "Our own script averages the atoms' charges, and gives any maximum of the density on a bond between two like atoms of a non-metal or metalloid to those atoms.", "The remaining notes are on the crystal's structure and ground state.", "r²SCAN+rVV10 puts Cu's and Ag's filled d levels too high, so such a compound's gap is typically 0.6 to 1.1 eV too narrow, and can close."], "caution": "The crystal's structure or ground state is in some doubt; see the notes after the results.", "structure": {"cell": {"a": 5.733, "b": 8.286, "c": 10.066, "alpha": 86.91, "beta": 84.99, "gamma": 79.47}, "sites": [["Cu", "1a", 0, 0, 0], ["Cu", "1a", 0.0894, 0.117, 0.3281], ["Cu", "1a", 0.7651, 0.8466, 0.6511], ["C", "1a", 0.0105, 0.4853, 0.637], ["C", "1a", 0.222, 0.4033, 0.5721], ["C", "1a", 0.2476, 0.9685, 0.5972], ["C", "1a", 0.2845, 0.5108, 0.4704], ["C", "1a", 0.4882, 0.493, 0.3731], ["C", "1a", 0.5102, 0.5976, 0.2609], ["C", "1a", 0.5045, 0.4256, 0.8872], ["C", "1a", 0.5331, 0.8934, 0.9293], ["C", "1a", 0.6179, 0.2902, 0.9585], ["C", "1a", 0.6195, 0.0107, 0.2603], ["C", "1a", 0.6284, 0.4934, 0.7805], ["C", "1a", 0.6758, 0.3633, 0.3934], ["C", "1a", 0.7167, 0.5677, 0.1766], ["C", "1a", 0.8666, 0.4242, 0.7483], ["C", "1a", 0.8931, 0.4353, 0.2044], ["C", "1a", 0.9662, 0.2886, 0.8257], ["N", "1a", 0.1135, 0.6467, 0.4782], ["N", "1a", 0.3321, 0.9367, 0.9642], ["N", "1a", 0.418, 0.0618, 0.2892], ["N", "1a", 0.4437, 0.917, 0.6215], ["N", "1a", 0.8463, 0.222, 0.928], ["N", "1a", 0.8732, 0.3327, 0.3114], ["N", "1a", 0.9477, 0.6361, 0.5794], ["H", "1a", 0.0557, 0.4075, 0.1398], ["H", "1a", 0.1501, 0.2296, 0.8053], ["H", "1a", 0.1003, 0.7535, 0.4226], ["H", "1a", 0.3133, 0.2802, 0.5931], ["H", "1a", 0.3201, 0.4776, 0.9149], ["H", "1a", 0.3703, 0.7002, 0.2387], ["H", "1a", 0.5265, 0.233, 0.042], ["H", "1a", 0.5422, 0.5979, 0.7224], ["H", "1a", 0.6667, 0.2811, 0.4802], ["H", "1a", 0.7419, 0.6457, 0.0887], ["S", "1a", 0.8144, 0.8314, 0.8779], ["S", "1a", 0.9033, 0.9405, 0.2193], ["S", "1a", 0.9767, 0.0422, 0.5569]], "relaxed_in": "r²SCAN+rVV10", "starting_structure": "a measured one from the Crystallography Open Database"}, "values": {"mean_charges_e": {"Cu": 0.71, "C": 0.3, "N": -1.21, "H": 0.12, "S": 0.12}, "charges_of_unlike_sites_e": {"C1": 0.5, "C2": -0.01, "C3": 0.54, "C4": 0.45, "C5": 0.02, "C6": -0.02, "C7": -0.02, "C8": 0.56, "C9": 0.52, "C10": 0.56, "C11": -0.02, "C12": 0.57, "C13": -0.01, "C14": 0.02, "C15": 0.51, "C16": 0.55, "N1": -0.84, "N2": -1.4, "N3": -1.4, "N4": -1.41, "N5": -1.32, "N6": -1.32, "N7": -0.74, "H1": 0.07, "H2": 0.08, "H3": 0.49, "H4": 0.1, "H5": 0.07, "H6": 0.08, "H7": 0.09, "H8": 0.09, "H9": 0.08, "H10": 0.11}, "mean_basin_volumes_Å3": {"Cu": 13.8, "C": 10.5, "N": 16.2, "H": 6.3, "S": 24.0}}, "ground_state": {"method": "r²SCAN+rVV10", "program": "our DFT code", "energy_above_hull_meV_per_atom": 249, "magnetic_order": "none"}, "notes_on_the_results": {"notes": ["The basins leave out 2% of the cell, where the density is under 0.001 electrons per bohr³.", "The remaining notes are on the crystal's structure and ground state.", "Its volume ends 7% smaller than in the measured structure from which it began."]}, "run_times": {"this_property": ["Our DFT code, r²SCAN+rVV10 single point with Bader charges (39 atoms, 84 k-points): 60 s on 16 vCPUs (AMD EPYC)."]}}